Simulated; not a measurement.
{"material": "amorphous SiO₂/largely crystalline HfO₂ with an oxide layer of 50% Al and 50% Ce, at 10.9×10¹⁴ cations/cm²", "family": "thinner and thicker dipole layers between amorphous silica and largely crystalline hafnia", "design": {"dopant": "Al", "codopant": "Ce", "share": 50, "cations": 12}, "added_cations_1e14_per_cm2": {"Al": 5.44, "Ce": 5.44}, "method": "Learned potentials made this structure. NEP89 quenched the two films, and PET-MAD relaxed them, and then, with every mass set to 25 u, melted the middle of the stack at 5000 K, held it at 3200 K for 4.5 ps, cooled it to 1400 K in 9 ps and then to 100 K, and relaxed it. r²SCAN at 500 eV (PAW, Γ point, dipole correction) then relaxed it for up to 12 steps, towards 0.12 eV/Å. Atoms tagged 0 stayed where the potentials put them, and those tagged 2 moved as one body. The undoped stacks' and crystalline oxides' values were calculated beforehand in the DFT code, with the same PAW files. A threshold shift is the vacuum step of a blank, which is the same stack with a layer of HfO₂, less this stack's. The blank's layer has as many cations as this one. What HSE06 adds to the blank is taken from a blank with eight. No cell was tested for whether bonds still join the silica to the hafnia.", "check_against_measurements": "At this dose the method failed its check. With La, Al and Y, mean shifts from the blank were 0.37 V off, where predicting no shift gives 0.29, though the three came out in the measured order. From the stack with no layer, which wasn't the check's zero, they were 0.20 V off. The measured values were interpolated or scaled from other doses, and the other elements and quantities are unchecked at this one. Measured with Al alone, in other stacks: +40 mV for each 10¹⁴/cm² (Suarez-Segovia et al., IEEE Electron Device Letters), and +0.12 V for 0.56 nm of its oxide (Zheng et al., IEEE Transactions on Electron Devices, 2022). No measured shift was compared for Ce.", "limits": "There is no silicon channel, gate metal or fixed charge, and the layer was put at the interface by hand. The potentials have no explicit long-range electrostatics. PET-MAD's energies favour large dipoles more than r²SCAN's do, so it probably exaggerates differences between layers. The slab's free faces can set its gap. The melt's height is fixed by an assumed volume for each oxide, which the added thickness mostly repeats.", "note": "This is one small glass. Its step scatters from glass to glass by 0.6 to 1.2 V, depending on the layer, so only the mean of many is a prediction. A state's shares are as the DFT code divides it among the atoms, and another division would give other shares.", "zero_of_the_shifts": "The blank only adds HfO₂ to HfO₂, which should shift nothing, yet its vacuum step lies 0.41 ± 0.05 V from that of the stack with no layer, for an unknown cause. So the zero of these shifts is unsure by about that much, and those from the blank were mostly more negative than the measured ones.", "threshold_shift_of_all_cells_V": {"mean": -0.475, "standard_error": 0.065, "cells": 122, "mean_from_the_stack_with_no_layer": -0.058}, "r2SCAN": {"vacuum_step_hafnia_less_silica_eV": -0.888, "slab_gap_eV": 0.814, "highest_filled_state_shares": {"O": 0.95, "Si": 0.0, "Hf": 0.05, "Ce": 0.0, "Al": 0.0}, "lowest_empty_state_shares": {"O": 0.03, "Si": 0.0, "Hf": 0.0, "Ce": 0.97, "Al": 0.0}, "threshold_shift_V": -0.921, "largest_force_left_eV_per_angstrom": 0.078, "dopants": {"Al": {"effective_coordination_number": 4.2, "oxygen_bond_angstrom": 1.794, "share_of_its_oxygens_on_Si": 0.52, "share_of_its_oxygens_on_Hf": 0.43}, "Ce": {"effective_coordination_number": 4.03, "oxygen_bond_angstrom": 2.18, "share_of_its_oxygens_on_Si": 0.61, "share_of_its_oxygens_on_Hf": 0.3}}, "Si_O_Si_bridges": 34, "oxygens_on_one_Si": 29, "O_O_bonds": 0}, "structure_from_the_learned_potentials": {"cell_angstrom": [10.5, 10.5, 30.0], "elements": "O Si Si Si O O O Si O O O Si Si O Si O Si Si Si O Si O O Si O O O Si Si O O O O O Si O O Si O O Si O O O O Si O O Si O O O O Si O Si O O O Si Si O O Si O O O O O O O O Hf O O Hf O O O O Hf O O Hf Hf O Hf O O O Hf O Hf O O O O O Hf O Hf O O O Hf O O Hf O O Hf Hf O O Hf O O O O Hf Hf O O O O Hf O Hf O O Hf O O O Hf O O O Hf O Hf O O Hf O Ce O O O Ce Al Ce O Al O Al O O O O Ce O O Al O O O Al O O Ce Al O Ce O O O", "tags": "111000111110010001101110010110011100010110000011001010110000011100100001212122111212211222111112212121112212111121222211221111222212112222221121111111111111111111111111111111111", "positions_angstrom": [[10.157, 4.121, 17.016], [5.808, 4.031, 12.905], [6.624, 7.103, 9.036], [1.159, 3.825, 5.869], [6.919, 7.622, 5.884], [6.469, 1.469, 6.106], [7.499, 7.024, 12.259], [0.008, 4.649, 11.346], [2.961, 7.895, 16.608], [7.778, 9.633, 10.571], [2.448, 5.248, 16.382], [8.874, 3.632, 6.194], [10.361, 4.846, 8.37], [8.758, 1.286, 17.208], [3.841, 4.795, 5.673], [1.033, 4.197, 7.456], [7.846, 0.888, 6.783], [8.185, 0.581, 9.942], [3.243, 9.462, 10.087], [4.77, 3.497, 5.274], [7.624, 5.724, 11.331], [9.827, 0.745, 9.98], [1.216, 9.856, 17.693], [8.081, 8.376, 6.768], [1.217, 0.791, 8.105], [6.314, 4.741, 11.515], [1.856, 8.238, 7.286], [2.285, 0.793, 17.574], [0.529, 10.476, 9.282], [8.982, 2.022, 6.488], [10.392, 9.069, 8.738], [8.499, 9.121, 16.707], [5.612, 7.542, 10.214], [10.394, 8.032, 18.705], [2.26, 1.358, 7.003], [3.602, 4.779, 7.272], [3.718, 9.927, 8.496], [10.478, 2.339, 13.378], [2.317, 4.683, 5.08], [7.547, 1.698, 10.892], [7.795, 10.482, 17.159], [7.567, 8.204, 8.328], [1.594, 2.268, 5.854], [10.159, 4.002, 5.243], [4.715, 6.122, 5.351], [6.066, 3.047, 6.157], [4.262, 6.807, 12.579], [4.172, 9.85, 11.41], [0.318, 7.854, 7.762], [0.245, 6.421, 8.535], [1.741, 10.159, 10.338], [8.157, 9.908, 6.227], [9.442, 1.219, 12.921], [4.162, 3.597, 8.214], [0.368, 3.31, 12.134], [0.486, 6.831, 14.787], [7.372, 3.883, 5.632], [3.384, 2.216, 7.815], [7.768, 0.681, 8.369], [3.17, 9.232, 7.12], [5.41, 7.195, 6.361], [3.972, 4.1, 9.714], [7.647, 6.022, 9.724], [3.919, 9.166, 16.184], [5.585, 6.609, 7.876], [2.811, 0.039, 6.226], [2.797, 7.892, 10.25], [9.612, 7.793, 6.641], [8.996, 4.578, 7.517], [4.389, 8.449, 6.429], [5.712, 3.369, 7.729], [2.132, 0.769, 19.26], [4.175, 0.173, 24.491], [3.09, 0.085, 16.242], [5.647, 0.174, 23.106], [3.505, 0.497, 20.818], [2.882, 8.93, 24.863], [8.167, 7.172, 22.912], [7.824, 7.073, 18.736], [6.684, 8.771, 21.138], [0.306, 9.966, 19.64], [8.17, 3.673, 22.913], [9.14, 9.091, 20.664], [4.175, 3.674, 24.494], [6.759, 5.426, 23.398], [5.138, 4.231, 18.298], [9.709, 2.652, 18.239], [5.642, 7.174, 23.104], [0.076, 1.923, 24.914], [0.075, 8.925, 24.916], [1.946, 3.515, 20.729], [7.162, 5.439, 21.209], [8.521, 3.955, 20.836], [9.497, 0.942, 19.678], [3.634, 9.181, 19.949], [2.922, 0.174, 22.905], [5.323, 8.922, 24.919], [1.254, 8.903, 21.125], [9.427, 3.673, 24.494], [1.211, 2.022, 17.144], [1.508, 5.428, 23.392], [1.616, 1.688, 21.415], [5.065, 9.184, 17.304], [0.152, 5.252, 14.724], [1.512, 1.925, 23.391], [0.391, 7.177, 23.101], [3.57, 3.335, 15.212], [6.762, 1.924, 23.399], [7.498, 2.143, 21.168], [5.478, 0.35, 20.341], [5.401, 8.909, 19.258], [0.893, 7.017, 20.462], [5.647, 3.674, 23.107], [2.686, 4.183, 18.954], [1.511, 8.926, 23.39], [0.396, 0.175, 23.1], [0.073, 5.425, 24.917], [5.32, 5.425, 24.92], [4.335, 8.944, 14.59], [6.745, 5.433, 17.878], [9.425, 7.174, 24.494], [8.173, 0.168, 22.913], [6.851, 10.459, 13.124], [0.196, 7.399, 16.306], [1.525, 2.292, 14.011], [7.689, 0.204, 20.6], [2.92, 3.676, 22.91], [9.43, 0.171, 24.493], [8.133, 5.426, 24.867], [8.136, 1.926, 24.868], [3.617, 5.846, 18.022], [2.88, 5.43, 24.863], [6.58, 0.555, 16.19], [3.86, 2.534, 20.528], [6.76, 8.924, 23.397], [2.915, 7.183, 22.908], [0.394, 3.676, 23.101], [2.883, 1.927, 24.862], [4.172, 7.176, 24.492], [5.323, 1.924, 24.92], [8.087, 7.286, 20.735], [10.108, 7.622, 13.662], [8.133, 8.923, 24.87], [1.193, 3.72, 15.838], [7.204, 10.162, 18.674], [1.02, 8.082, 12.149], [2.07, 6.921, 18.815], [10.441, 3.433, 20.059], [6.004, 5.107, 14.099], [4.007, 6.177, 14.754], [3.65, 10.033, 13.258], [3.812, 5.911, 10.845], [3.813, 1.783, 17.713], [9.028, 7.601, 17.369], [6.772, 2.788, 13.391], [1.38, 8.058, 17.504], [4.186, 3.784, 12.651], [9.68, 6.019, 20.714], [4.111, 1.134, 13.739], [5.126, 6.091, 16.516], [6.417, 8.846, 12.007], [1.746, 5.435, 21.303], [1.984, 9.56, 13.054], [3.233, 2.609, 13.629], [8.059, 3.944, 18.872], [6.958, 3.808, 16.377], [1.121, 5.825, 11.495], [7.693, 1.418, 12.616], [9.802, 2.965, 14.718], [10.347, 4.181, 9.804], [5.238, 2.049, 15.88], [4.071, 3.034, 18.896], [1.982, 6.988, 14.147], [8.325, 4.589, 15.068], [8.988, 5.014, 11.856], [5.188, 6.816, 18.974], [8.169, 6.202, 16.478]]}, "structure_after_r2SCAN": {"cell_angstrom": [10.5, 10.5, 30.0], "elements": "O Si Si Si O O O Si O O O Si Si O Si O Si Si Si O Si O O Si O O O Si Si O O O O O Si O O Si O O Si O O O O Si O O Si O O O O Si O Si O O O Si Si O O Si O O O O O O O O Hf O O Hf O O O O Hf O O Hf Hf O Hf O O O Hf O Hf O O O O O Hf O Hf O O O Hf O O Hf O O Hf Hf O O Hf O O O O Hf Hf O O O O Hf O Hf O O Hf O O O Hf O O O Hf O Hf O O Hf O Ce O O O Ce Al Ce O Al O Al O O O O Ce O O Al O O O Al O O Ce Al O Ce O O O", "tags": "111000111110010001101110010110011100010110000011001010110000011100100001212122111212211222111112212121112212111121222211221111222212112222221121111111111111111111111111111111111", "positions_angstrom": [[9.954, 4.29, 16.986], [5.696, 4.11, 12.891], [6.611, 7.126, 9.033], [1.159, 3.825, 5.869], [6.919, 7.622, 5.884], [6.469, 1.469, 6.106], [7.428, 7.054, 12.285], [-0.04, 4.702, 11.341], [2.77, 8.061, 16.615], [7.788, 9.678, 10.578], [2.288, 5.398, 16.325], [8.874, 3.632, 6.194], [10.361, 4.846, 8.37], [8.536, 1.497, 17.138], [3.841, 4.795, 5.673], [1.033, 4.197, 7.456], [7.846, 0.888, 6.783], [8.19, 0.625, 9.937], [3.236, 9.489, 10.075], [4.77, 3.497, 5.274], [7.574, 5.772, 11.34], [9.832, 0.763, 9.986], [1.026, 10.059, 17.666], [8.081, 8.376, 6.768], [1.217, 0.791, 8.105], [6.229, 4.826, 11.511], [1.856, 8.238, 7.286], [2.099, 0.967, 17.538], [0.52, 10.48, 9.277], [8.982, 2.022, 6.488], [10.392, 9.069, 8.738], [8.279, 9.318, 16.66], [5.593, 7.573, 10.209], [10.171, 8.27, 18.682], [2.26, 1.358, 7.003], [3.602, 4.779, 7.272], [3.718, 9.927, 8.496], [10.406, 2.448, 13.401], [2.317, 4.683, 5.08], [7.536, 1.757, 10.859], [7.586, 10.681, 17.118], [7.567, 8.204, 8.328], [1.594, 2.268, 5.854], [10.159, 4.002, 5.243], [4.715, 6.122, 5.351], [6.066, 3.047, 6.157], [3.966, 6.843, 12.55], [4.143, 9.877, 11.416], [0.318, 7.854, 7.762], [0.245, 6.421, 8.535], [1.734, 10.165, 10.33], [8.157, 9.908, 6.227], [9.35, 1.348, 12.954], [4.162, 3.597, 8.214], [0.358, 3.391, 12.156], [0.281, 7.047, 14.778], [7.372, 3.883, 5.632], [3.384, 2.216, 7.815], [7.768, 0.681, 8.369], [3.17, 9.232, 7.12], [5.41, 7.195, 6.361], [3.959, 4.107, 9.715], [7.622, 6.051, 9.737], [3.755, 9.311, 16.171], [5.585, 6.609, 7.876], [2.811, 0.039, 6.226], [2.807, 7.915, 10.195], [9.612, 7.793, 6.641], [8.996, 4.578, 7.517], [4.389, 8.449, 6.429], [5.712, 3.369, 7.729], [1.916, 1.0, 19.22], [3.921, 0.416, 24.456], [2.942, 0.237, 16.241], [5.393, 0.417, 23.072], [3.263, 0.692, 20.789], [2.628, 9.173, 24.829], [7.913, 7.415, 22.877], [7.589, 7.328, 18.717], [6.448, 8.997, 21.097], [0.077, 10.202, 19.61], [7.916, 3.916, 22.878], [8.916, 9.347, 20.64], [3.921, 3.916, 24.459], [6.505, 5.669, 23.363], [4.932, 4.401, 18.249], [9.388, 2.884, 18.25], [5.388, 7.417, 23.069], [-0.178, 2.166, 24.88], [-0.179, 9.168, 24.882], [1.7, 3.73, 20.696], [6.937, 5.684, 21.154], [8.286, 4.204, 20.837], [9.266, 1.18, 19.623], [3.403, 9.392, 19.862], [2.668, 0.417, 22.871], [5.069, 9.165, 24.884], [1.042, 9.16, 21.088], [9.173, 3.916, 24.46], [1.064, 2.205, 17.074], [1.254, 5.671, 23.357], [1.353, 1.913, 21.372], [4.918, 9.317, 17.266], [-0.074, 5.473, 14.731], [1.258, 2.168, 23.356], [0.137, 7.42, 23.066], [3.487, 3.538, 15.149], [6.508, 2.166, 23.364], [7.267, 2.388, 21.116], [5.241, 0.56, 20.291], [5.192, 9.123, 19.244], [0.695, 7.249, 20.455], [5.393, 3.917, 23.072], [2.478, 4.381, 18.92], [1.257, 9.169, 23.355], [0.142, 0.418, 23.066], [-0.181, 5.668, 24.882], [5.066, 5.668, 24.885], [4.19, 9.053, 14.587], [6.514, 5.679, 17.896], [9.171, 7.417, 24.459], [7.919, 0.41, 22.879], [6.757, 10.584, 13.08], [-0.01, 7.622, 16.286], [1.436, 2.385, 14.059], [7.456, 0.451, 20.569], [2.666, 3.919, 22.875], [9.176, 0.414, 24.458], [7.879, 5.669, 24.833], [7.882, 2.169, 24.834], [3.391, 6.041, 18.014], [2.626, 5.673, 24.828], [6.363, 0.733, 16.134], [3.622, 2.727, 20.515], [6.506, 9.167, 23.362], [2.661, 7.426, 22.873], [0.14, 3.919, 23.067], [2.629, 2.17, 24.828], [3.918, 7.419, 24.457], [5.069, 2.166, 24.885], [7.875, 7.536, 20.726], [10.006, 7.848, 13.589], [7.879, 9.166, 24.835], [0.99, 3.86, 15.837], [6.991, 10.397, 18.632], [1.091, 8.124, 12.171], [1.832, 7.097, 18.782], [10.189, 3.676, 20.026], [5.832, 5.188, 14.088], [3.82, 6.237, 14.762], [3.614, 10.153, 13.249], [3.831, 5.965, 10.768], [3.641, 1.975, 17.699], [8.815, 7.818, 17.368], [6.714, 2.915, 13.353], [1.174, 8.269, 17.495], [4.099, 3.828, 12.589], [9.469, 6.279, 20.68], [4.042, 1.258, 13.729], [4.951, 6.264, 16.495], [6.425, 8.935, 11.995], [1.505, 5.649, 21.266], [1.943, 9.705, 13.028], [3.134, 2.706, 13.622], [7.822, 4.16, 18.846], [6.782, 3.958, 16.363], [1.062, 5.885, 11.484], [7.621, 1.54, 12.594], [9.71, 3.154, 14.689], [10.334, 4.194, 9.81], [5.091, 2.301, 15.958], [3.86, 3.232, 18.896], [1.803, 7.145, 14.179], [8.177, 4.761, 15.093], [8.935, 5.047, 11.846], [4.973, 6.983, 18.947], [7.989, 6.38, 16.499]]}, "run_times": ["melt and quench of 2 cells with the learned potential PET-MAD, 64 runs (177 atoms): 2,208 to 4,843 s each on 4 vCPUs (AMD EPYC, Intel Xeon).", "r²SCAN relaxation, 127 runs (177 atoms): 506 to 12,526 s each on 16 vCPUs (AMD EPYC, Intel Xeon).", "HSE06 single point, 4 runs (177 atoms): 598 to 713 s each on 16 vCPUs (AMD EPYC).", "r²SCAN relaxation, with no result as it passed its time limit: 21,604 s on 16 vCPUs (AMD EPYC)."]}